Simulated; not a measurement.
{"material": "ScSi on AlAs(001)", "family": "semiconductors under one contact", "design": {"semiconductor": "AlAs", "face": "(001)", "contact": "ScSi"}, "name": "ScSi on AlAs(001)", "semiconductor": "AlAs", "semiconductor_face": "(001)", "contact": "ScSi", "contact_structure": "CrB type", "contact_space_group": "Cmcm", "spin": "none, so any magnetic order is left out", "terminating_element": null, "segregated_element": null, "method": "Periodic cells of alternating semiconductor and contact, each with two interfaces and its own orientation of the contact, which takes the strain. The learned potential PET-MAD chose each cell's endings and arrangement. Our DFT code then relaxed all but the semiconductor's middle in r²SCAN (PAW, 480 eV). A barrier joins r²SCAN's Fermi level to the bulk's HSE06 band edges through the electrostatic potential in that middle, with spin–orbit coupling in the valence edge. It and the interface energy are means of the cell's two interfaces. The interface energy is against the bulk semiconductor and the strained contact, whose strain energy is the learned potential's, at the chemical potentials given, which are in the middle of any range that is left free, and against the pure element for any added atoms. That with no reservoir has each cell at the potentials that favour it least, of those that the two crystals allow. A relaxation has settled once its forces are under 0.12 eV/Å and the next step promises under 0.03 eV, or once they are under 0.35 eV/Å and two steps have gained under 0.03 eV.", "check_against_measurements": {"summary": "The calculated electron barriers were compared with 84 published values, for cleanly laid metals and a few silicides on 16 semiconductors, and their difference between two semiconductors under one contact was 0.42 eV off (root mean square), or 0.38 eV without two partly finished cases. Diamond, SiC, GaN and ZnO were then set aside, as their barriers had been 0.6 to 1.2 eV off in separate checks of changing the contact, and on the other eleven it was 0.30 eV off, against 0.58 eV for predicting none, with barriers that were 0.16 eV too low on average, and nearly 0.4 eV on ZnS, ZnTe and CdTe. The difference between two contacts on one III–V crystal was worse than predicting none, and so was that between two nitrides or other such compounds on Si or Ge. On Ge, counting a later comparison, six of the seven contacts that were calculated under 0.35 eV measure 0.49 to 0.60. The ordered alloys, InAs, GaSb, AlSb, AlP, BP, BAs, BeTe, CdSe, the polar faces of CdS, compound contacts on any of these but Si and Ge, hole barriers, interface energies and the effect of changing the face are unchecked.", "properties": {"electron barrier": {"bar": "missed, with an error in a change of 0.42 eV, against a bar of 0.40 and 1.50 for predicting no change, once two partly finished cases are counted", "least_change_taken_as_resolved": "0.45 eV"}}, "failed": {"a barrier's change between two contacts on one III–V crystal": "an error in a change of 0.22 eV, against a bar of 0.40 and 0.17 for predicting no change", "a barrier's change between two nitrides or other such compounds on Si or Ge": "an error in a change of 0.36 eV, against a bar of 0.40 and 0.26 for predicting no change"}}, "notes": ["arsenic's chemical potential is against its layers as r²SCAN relaxed them, which lie much further apart than in grey arsenic", "every interface is clean and at 0 K; the search lets the outer 3 to 4 Å of each crystal mix, which for a reactive metal can take up most or all of the contact, as that may be only 11 Å thick", "the search is short and can miss the lowest arrangement, and the barriers have no image lowering or band bending", "the k-mesh is shifted to leave out the zone's centre, so states at a band's very edge aren't sampled; a negative barrier means that the Fermi level lies in the band, and its size is rough", "VASP supplied the band edges' small steps from the k-mesh to the true extrema, and the spin–orbit shift"], "caution": "Some of these results are doubtful; see the notes after them.", "electron_barrier_eV": 0.68, "hole_barrier_eV": 1.31, "hse06_band_gap_eV": 1.99, "interface_energy_J_per_m2": 0.41, "interface_energy_with_no_reservoir_J_per_m2": 1.47, "values_are": "means over the cells", "cells_without_a_result": 0, "barrier_standard_error_eV": 0.23, "barrier_standard_error_is": "from these cells' scatter", "chemical_potentials_against_the_elements_eV": {"Al": -0.63, "As": -0.63, "Sc": -0.89, "Si": -0.89}, "cells": [{"contact_face": "(021)", "contact_strains_percent": [0.6, -2.2], "area_angstrom2": 96.7, "formula": "Al48As55Sc40Si32", "electron_barrier_eV": 0.91, "hole_barrier_eV": 1.08, "interface_energy_J_per_m2": 0.26, "rough_electron_barriers_at_the_semiconductors_upper_and_lower_faces_from_the_field_in_its_middle_eV": [0.78, 1.05], "k_mesh": [4, 2, 1], "largest_force_eV_per_angstrom": 0.041, "relaxation_settled": true, "thickest_mixed_layer_angstrom": 0.0, "contact_atoms": 72, "contact_atoms_over_3.6_angstrom_from_the_semiconductors": 52, "structure_from_the_learned_potential": {"lattice_angstrom": [[8.028, 0.0, 0.0], [0.0, 12.041, 0.0], [0.011, 4.451, 38.407]], "species": ["Sc", "Sc", "Sc", "Sc", "Sc", "Sc", "Sc", "Sc", "Si", "Si", "Si", "Si", "Si", "Si", "Si", "Si", "Sc", "Sc", "Sc", "Sc", "Sc", "Sc", "Sc", "Sc", "As", "As", "As", "As", "As", "As", "Al", "Al", "Al", "Al", "Al", "Al", "As", "As", "As", "As", "As", "As", "Al", "Al", "Al", "Al", "Al", "Al", "As", "As", "As", "As", "As", "As", "Al", "Al", "Al", "Al", "Al", "Al", "As", "As", "As", "As", "As", "As", "Al", "Al", "Al", "Al", "Al", "Al", "As", "As", "As", "As", "As", "As", "Al", "Al", "Al", "Al", "Al", "Al", "As", "As", "As", "As", "As", "As", "Al", "Al", "Al", "Al", "Al", "Al", "As", "As", "As", "As", "As", "As", "Al", "Al", "Al", "Al", "Al", "Al", "As", "As", "As", "As", "As", "As", "Al", "Al", "Al", "Al", "Al", "Al", "As", "As", "As", "As", "As", "As", "As", "Sc", "Sc", "Sc", "Sc", "Sc", "Sc", "Sc", "Sc", "Si", "Si", "Si", "Si", "Si", "Si", "Si", "Si", "Sc", "Sc", "Sc", "Sc", "Sc", "Sc", "Sc", "Sc", "Si", "Si", "Si", "Si", "Si", "Si", "Si", "Si", "Sc", "Sc", "Sc", "Sc", "Sc", "Sc", "Sc", "Sc", "Si", "Si", "Si", "Si", "Si", "Si", "Si", "Si"], "cartesian_positions_angstrom": [[8.019, 9.548, -16.305], [4.006, 9.548, -16.305], [1.999, 3.55, -16.315], [6.013, 3.55, -16.315], [4.005, 6.268, -16.174], [8.019, 6.268, -16.174], [6.012, 0.25, -16.146], [1.998, 0.251, -16.145], [8.017, 1.81, -15.088], [4.004, 1.81, -15.088], [6.01, 7.785, -14.985], [1.996, 7.785, -14.984], [8.02, 4.109, -14.451], [4.007, 4.109, -14.451], [2.0, 10.138, -14.439], [6.013, 10.138, -14.439], [8.02, 11.673, -13.302], [4.006, 11.673, -13.302], [6.015, 5.603, -13.283], [2.002, 5.603, -13.283], [6.009, 2.369, -13.224], [1.996, 2.369, -13.224], [8.017, 8.384, -13.189], [4.003, 8.384, -13.189], [8.023, 6.204, -11.51], [4.009, 6.204, -11.51], [4.007, 1.799, -11.466], [8.02, 1.799, -11.466], [0.01, 10.083, -11.219], [4.023, 10.083, -11.219], [6.017, 6.074, -9.998], [2.003, 6.074, -9.998], [2.002, 1.944, -9.959], [6.016, 1.944, -9.959], [6.028, 10.04, -9.878], [2.015, 10.04, -9.878], [6.018, 4.019, -8.617], [2.005, 4.019, -8.617], [6.021, 8.011, -8.49], [2.007, 8.011, -8.49], [2.007, 12.048, -8.465], [6.021, 12.048, -8.465], [4.012, 4.016, -7.154], [8.025, 4.016, -7.154], [4.014, 8.005, -7.081], [8.028, 8.005, -7.081], [8.028, 0.019, -7.063], [4.014, 0.019, -7.063], [4.014, 2.036, -5.681], [4.014, 5.995, -5.684], [4.014, 10.029, -5.677], [8.028, 2.036, -5.681], [8.028, 5.995, -5.684], [8.027, 10.029, -5.677], [6.021, 10.034, -4.257], [6.021, 2.007, -4.257], [6.021, 6.021, -4.257], [2.007, 10.034, -4.257], [2.007, 2.007, -4.257], [2.007, 6.021, -4.257], [6.021, 0.0, -2.838], [6.021, 4.014, -2.838], [6.021, 8.028, -2.838], [2.007, 12.041, -2.838], [2.007, 4.014, -2.838], [2.007, 8.028, -2.838], [0.0, 8.028, -1.419], [0.0, 0.0, -1.419], [0.0, 4.014, -1.419], [4.014, 8.028, -1.419], [4.014, 0.0, -1.419], [4.014, 4.014, -1.419], [0.0, 10.034, 0.0], [0.0, 2.007, 0.0], [0.0, 6.021, 0.0], [4.014, 10.034, 0.0], [4.014, 2.007, 0.0], [4.014, 6.021, 0.0], [2.007, 6.021, 1.419], [2.007, 10.034, 1.419], [2.007, 2.007, 1.419], [6.021, 6.021, 1.419], [6.021, 10.034, 1.419], [6.021, 2.007, 1.419], [2.007, 8.028, 2.838], [2.007, 0.0, 2.838], [2.007, 4.014, 2.838], [6.021, 8.028, 2.838], [6.021, 0.0, 2.838], [6.021, 4.014, 2.838], [4.014, 4.014, 4.257], [4.014, 8.028, 4.257], [4.014, 0.0, 4.257], [8.028, 4.014, 4.257], [8.028, 8.028, 4.257], [8.028, 0.0, 4.257], [4.022, 6.023, 5.666], [4.036, 10.052, 5.696], [4.035, 1.986, 5.694], [8.021, 6.023, 5.665], [8.006, 10.052, 5.696], [8.005, 1.986, 5.694], [2.008, 6.026, 7.051], [2.006, 1.923, 7.068], [2.007, 10.114, 7.071], [6.022, 6.027, 7.08], [6.02, 1.992, 7.161], [6.02, 10.046, 7.165], [2.009, 3.954, 8.372], [2.01, 8.09, 8.395], [6.023, 4.055, 8.538], [6.023, 7.99, 8.558], [6.018, 12.038, 8.658], [2.004, 12.038, 8.642], [0.074, 3.974, 9.842], [3.945, 3.978, 9.842], [3.946, 8.073, 9.871], [0.074, 8.076, 9.871], [8.026, 0.003, 10.124], [4.008, 0.004, 10.124], [0.778, 6.005, 11.14], [3.232, 6.005, 11.143], [4.01, 2.148, 11.469], [0.011, 2.146, 11.47], [0.008, 9.918, 11.513], [4.014, 9.916, 11.513], [6.022, 5.952, 12.191], [4.06, 7.678, 13.161], [7.986, 7.678, 13.162], [6.024, 1.68, 13.216], [2.01, 1.679, 13.227], [8.015, 4.382, 13.279], [4.033, 4.382, 13.279], [2.011, 10.43, 13.288], [6.025, 10.435, 13.287], [4.019, 11.966, 14.407], [0.002, 11.965, 14.408], [2.008, 5.904, 14.434], [6.024, 5.915, 14.557], [2.01, 8.252, 14.954], [6.023, 8.292, 15.015], [8.026, 2.216, 15.082], [4.019, 2.216, 15.082], [2.01, 3.77, 16.136], [6.023, 3.751, 16.163], [0.013, 9.803, 16.166], [4.008, 9.804, 16.166], [2.009, 0.478, 16.308], [6.023, 0.472, 16.311], [3.978, 6.513, 16.309], [0.04, 6.514, 16.311], [2.01, 8.058, 17.424], [6.023, 8.038, 17.422], [4.016, 2.016, 17.458], [0.004, 2.016, 17.458], [2.01, 10.377, 17.998], [6.024, 10.368, 17.994], [4.015, 4.345, 18.0], [0.005, 4.345, 18.0], [2.011, 5.884, 19.127], [6.024, 5.877, 19.116], [4.019, 11.899, 19.146], [0.002, 11.899, 19.146], [2.009, 2.588, 19.275], [6.023, 2.588, 19.277], [4.014, 8.612, 19.251], [0.004, 8.612, 19.251], [2.01, 10.145, 20.398], [6.024, 10.144, 20.395], [4.016, 4.12, 20.406], [0.004, 4.12, 20.406], [2.01, 0.426, 20.975], [6.024, 0.424, 20.976], [4.019, 6.451, 20.943], [0.001, 6.451, 20.943]]}, "structure_relaxed_in_r2scan": {"lattice_angstrom": [[8.028, 0.0, 0.0], [0.0, 12.041, 0.0], [0.006, 4.511, 38.45]], "species": ["Sc", "Sc", "Sc", "Sc", "Sc", "Sc", "Sc", "Sc", "Si", "Si", "Si", "Si", "Si", "Si", "Si", "Si", "Sc", "Sc", "Sc", "Sc", "Sc", "Sc", "Sc", "Sc", "As", "As", "As", "As", "As", "As", "Al", "Al", "Al", "Al", "Al", "Al", "As", "As", "As", "As", "As", "As", "Al", "Al", "Al", "Al", "Al", "Al", "As", "As", "As", "As", "As", "As", "Al", "Al", "Al", "Al", "Al", "Al", "As", "As", "As", "As", "As", "As", "Al", "Al", "Al", "Al", "Al", "Al", "As", "As", "As", "As", "As", "As", "Al", "Al", "Al", "Al", "Al", "Al", "As", "As", "As", "As", "As", "As", "Al", "Al", "Al", "Al", "Al", "Al", "As", "As", "As", "As", "As", "As", "Al", "Al", "Al", "Al", "Al", "Al", "As", "As", "As", "As", "As", "As", "Al", "Al", "Al", "Al", "Al", "Al", "As", "As", "As", "As", "As", "As", "As", "Sc", "Sc", "Sc", "Sc", "Sc", "Sc", "Sc", "Sc", "Si", "Si", "Si", "Si", "Si", "Si", "Si", "Si", "Sc", "Sc", "Sc", "Sc", "Sc", "Sc", "Sc", "Sc", "Si", "Si", "Si", "Si", "Si", "Si", "Si", "Si", "Sc", "Sc", "Sc", "Sc", "Sc", "Sc", "Sc", "Sc", "Si", "Si", "Si", "Si", "Si", "Si", "Si", "Si"], "cartesian_positions_angstrom": [[8.023, 9.522, -16.296], [4.01, 9.522, -16.296], [2.002, 3.529, -16.325], [6.016, 3.532, -16.321], [4.008, 6.248, -16.225], [8.026, 6.248, -16.225], [6.016, 0.254, -16.156], [2.002, 0.253, -16.154], [8.023, 1.802, -15.093], [4.009, 1.802, -15.093], [6.016, 7.77, -14.988], [2.003, 7.773, -14.984], [8.025, 4.118, -14.463], [4.009, 4.118, -14.463], [2.003, 10.119, -14.418], [6.017, 10.114, -14.419], [8.02, 11.666, -13.298], [4.015, 11.666, -13.298], [6.017, 5.592, -13.296], [2.003, 5.594, -13.295], [6.016, 2.377, -13.225], [2.003, 2.379, -13.224], [8.024, 8.412, -13.168], [4.01, 8.412, -13.167], [8.025, 6.201, -11.494], [4.012, 6.201, -11.494], [4.01, 1.799, -11.455], [8.024, 1.799, -11.455], [0.003, 10.091, -11.188], [4.015, 10.091, -11.188], [6.018, 6.085, -10.001], [2.005, 6.086, -10.001], [2.004, 1.939, -9.959], [6.018, 1.938, -9.958], [6.023, 10.042, -9.872], [2.009, 10.043, -9.871], [6.019, 4.021, -8.62], [2.005, 4.022, -8.621], [6.02, 8.012, -8.485], [2.007, 8.013, -8.484], [2.006, 12.052, -8.456], [6.02, 12.051, -8.457], [4.012, 4.019, -7.158], [8.026, 4.019, -7.158], [4.014, 8.005, -7.085], [8.027, 8.005, -7.085], [8.027, 0.022, -7.065], [4.014, 0.022, -7.065], [4.013, 2.039, -5.677], [4.013, 5.997, -5.679], [4.013, 10.03, -5.674], [8.027, 2.039, -5.677], [8.027, 5.997, -5.679], [8.027, 10.03, -5.674], [6.021, 10.034, -4.257], [6.021, 2.007, -4.257], [6.021, 6.021, -4.257], [2.007, 10.034, -4.257], [2.007, 2.007, -4.257], [2.007, 6.021, -4.257], [6.021, 0.0, -2.838], [6.021, 4.014, -2.838], [6.021, 8.028, -2.838], [2.007, 12.041, -2.838], [2.007, 4.014, -2.838], [2.007, 8.028, -2.838], [0.0, 8.028, -1.419], [0.0, 0.0, -1.419], [0.0, 4.014, -1.419], [4.014, 8.028, -1.419], [4.014, 0.0, -1.419], [4.014, 4.014, -1.419], [0.0, 10.034, 0.0], [0.0, 2.007, 0.0], [0.0, 6.021, 0.0], [4.014, 10.034, 0.0], [4.014, 2.007, 0.0], [4.014, 6.021, 0.0], [2.007, 6.021, 1.419], [2.007, 10.034, 1.419], [2.007, 2.007, 1.419], [6.021, 6.021, 1.419], [6.021, 10.034, 1.419], [6.021, 2.007, 1.419], [2.007, 8.028, 2.838], [2.007, 0.0, 2.838], [2.007, 4.014, 2.838], [6.021, 8.028, 2.838], [6.021, 0.0, 2.838], [6.021, 4.014, 2.838], [4.014, 4.014, 4.257], [4.014, 8.028, 4.257], [4.014, 0.0, 4.257], [8.028, 4.014, 4.257], [8.028, 8.028, 4.257], [8.028, 0.0, 4.257], [4.021, 6.022, 5.665], [4.032, 10.048, 5.686], [4.033, 1.99, 5.685], [8.022, 6.022, 5.665], [8.009, 10.048, 5.686], [8.009, 1.99, 5.685], [2.008, 6.024, 7.061], [2.007, 1.922, 7.07], [2.007, 10.108, 7.072], [6.021, 6.026, 7.085], [6.021, 1.99, 7.15], [6.021, 10.045, 7.151], [2.008, 3.952, 8.381], [2.008, 8.087, 8.402], [6.021, 4.046, 8.53], [6.022, 7.998, 8.546], [6.02, 12.037, 8.625], [2.007, 12.034, 8.62], [0.063, 3.977, 9.85], [3.952, 3.977, 9.851], [3.953, 8.072, 9.876], [0.063, 8.072, 9.877], [8.024, -0.011, 10.088], [4.017, -0.011, 10.088], [0.773, 6.001, 11.121], [3.242, 6.001, 11.12], [4.007, 2.115, 11.435], [0.009, 2.114, 11.435], [0.002, 9.936, 11.485], [4.015, 9.936, 11.485], [6.022, 5.994, 12.17], [4.071, 7.663, 13.166], [7.973, 7.662, 13.167], [6.022, 1.668, 13.23], [2.008, 1.649, 13.246], [7.995, 4.383, 13.271], [4.049, 4.383, 13.272], [2.009, 10.417, 13.311], [6.022, 10.426, 13.31], [4.014, 11.941, 14.424], [0.003, 11.941, 14.424], [2.008, 5.893, 14.436], [6.022, 5.893, 14.56], [2.008, 8.24, 14.95], [6.022, 8.286, 15.016], [8.033, 2.217, 15.079], [4.012, 2.218, 15.079], [2.009, 3.747, 16.16], [6.022, 3.735, 16.172], [0.011, 9.793, 16.191], [4.005, 9.793, 16.191], [2.009, 0.481, 16.309], [6.022, 0.478, 16.307], [3.978, 6.516, 16.307], [0.038, 6.516, 16.307], [2.009, 8.057, 17.449], [6.022, 8.032, 17.444], [4.015, 2.017, 17.48], [0.002, 2.017, 17.48], [2.009, 10.386, 18.003], [6.022, 10.373, 18.001], [4.013, 4.349, 18.01], [0.004, 4.349, 18.01], [2.009, 5.882, 19.159], [6.022, 5.868, 19.136], [4.018, 11.902, 19.174], [-0.001, 11.902, 19.174], [2.009, 2.624, 19.291], [6.023, 2.626, 19.293], [4.016, 8.646, 19.251], [0.001, 8.646, 19.251], [2.009, 10.17, 20.413], [6.022, 10.166, 20.412], [4.014, 4.153, 20.445], [0.003, 4.153, 20.445], [2.009, 0.459, 20.985], [6.023, 0.464, 20.981], [4.017, 6.49, 20.958], [0.001, 6.49, 20.958]]}}, {"contact_face": "(110)", "contact_strains_percent": [1.0, -2.0], "area_angstrom2": 96.7, "formula": "Al48As55Sc41Si30", "electron_barrier_eV": 0.45, "hole_barrier_eV": 1.54, "interface_energy_J_per_m2": 0.56, "rough_electron_barriers_at_the_semiconductors_upper_and_lower_faces_from_the_field_in_its_middle_eV": [0.06, 0.85], "k_mesh": [4, 4, 1], "largest_force_eV_per_angstrom": 0.096, "relaxation_settled": true, "thickest_mixed_layer_angstrom": 1.8, "contact_atoms": 71, "contact_atoms_over_3.6_angstrom_from_the_semiconductors": 48, "structure_from_the_learned_potential": {"lattice_angstrom": [[4.014, 8.028, 0.0], [-8.028, 8.028, 0.0], [-1.279, -0.937, 37.978]], "species": ["Si", "Si", "Si", "Si", "Si", "Si", "Si", "Si", "Si", "Si", "Sc", "Sc", "Sc", "Sc", "Sc", "Sc", "Sc", "Sc", "Sc", "Sc", "As", "As", "As", "As", "As", "Sc", "As", "Al", "Al", "Al", "Al", "Al", "Al", "As", "As", "As", "As", "As", "As", "Al", "Al", "Al", "Al", "Al", "Al", "As", "As", "As", "As", "As", "As", "Al", "Al", "Al", "Al", "Al", "Al", "As", "As", "As", "As", "As", "As", "Al", "Al", "Al", "Al", "Al", "Al", "As", "As", "As", "As", "As", "As", "Al", "Al", "Al", "Al", "Al", "Al", "As", "As", "As", "As", "As", "As", "Al", "Al", "Al", "Al", "Al", "Al", "As", "As", "As", "As", "As", "As", "Al", "Al", "Al", "Al", "Al", "Al", "As", "As", "As", "As", "As", "As", "Al", "Al", "Al", "Al", "Al", "Al", "Sc", "As", "As", "As", "As", "As", "As", "As", "Sc", "Sc", "Sc", "Sc", "Sc", "Sc", "Sc", "Sc", "Sc", "Si", "Si", "Si", "Si", "Si", "Si", "Si", "Si", "Si", "Si", "Sc", "Sc", "Sc", "Sc", "Sc", "Sc", "Sc", "Sc", "Sc", "Sc", "Si", "Si", "Si", "Si", "Si", "Si", "Si", "Si", "Si", "Si", "Sc", "Sc", "Sc", "Sc", "Sc", "Sc", "Sc", "Sc", "Sc", "Sc"], "cartesian_positions_angstrom": [[0.336, 0.833, -15.597], [-1.295, 12.08, -15.592], [-4.509, 10.486, -15.572], [-2.091, 5.704, -15.563], [1.1, 7.215, -15.509], [2.074, 9.336, -14.966], [1.256, 2.967, -14.945], [-4.36, 6.189, -14.931], [-3.529, 12.588, -14.926], [-1.14, 7.827, -14.922], [-3.085, 3.626, -14.144], [3.35, 6.869, -13.989], [-5.497, 8.481, -13.953], [-2.334, 10.106, -13.938], [-0.008, 5.188, -13.915], [-0.259, 1.996, -12.922], [-5.115, 11.683, -12.888], [-2.676, 6.967, -12.86], [-1.759, 13.227, -12.822], [0.587, 8.464, -12.81], [-0.575, 10.724, -11.993], [-7.157, 7.773, -11.946], [-4.001, 9.532, -11.735], [-0.231, 6.136, -11.368], [-4.11, 13.606, -11.261], [-2.279, 3.874, -11.205], [-4.023, 5.97, -10.912], [-1.17, 1.274, -10.44], [-6.321, 9.894, -10.342], [-2.148, 10.117, -10.169], [1.826, 5.899, -9.883], [-2.108, 14.036, -9.683], [-1.997, 6.195, -9.554], [-6.067, 11.847, -8.634], [2.091, 7.936, -8.545], [-6.038, 8.132, -8.531], [-1.988, 3.912, -8.55], [-2.088, 11.943, -8.481], [-1.957, 8.293, -8.46], [0.014, 3.967, -7.127], [-0.007, 12.022, -7.133], [-4.106, 11.995, -7.116], [-4.027, 8.086, -7.097], [0.062, 8.094, -7.091], [-7.988, 8.006, -7.056], [-0.008, 1.997, -5.668], [0.014, 6.022, -5.735], [0.021, 10.062, -5.663], [-4.014, 6.027, -5.731], [-4.033, 10.043, -5.651], [-4.017, 14.008, -5.69], [-2.007, 14.048, -4.257], [-6.021, 10.034, -4.257], [2.007, 6.021, -4.257], [-2.007, 2.007, -4.257], [-2.007, 6.021, -4.257], [-2.007, 10.034, -4.257], [-6.021, 8.028, -2.838], [2.007, 4.014, -2.838], [2.007, 8.028, -2.838], [-2.007, 4.014, -2.838], [-2.007, 8.028, -2.838], [-2.007, 12.041, -2.838], [-4.014, 4.014, -1.419], [-4.014, 8.028, -1.419], [-4.014, 12.041, -1.419], [0.0, 0.0, -1.419], [0.0, 4.014, -1.419], [0.0, 8.028, -1.419], [-4.014, 6.021, 0.0], [-4.014, 10.034, 0.0], [-4.014, 14.048, 0.0], [0.0, 2.007, 0.0], [0.0, 6.021, 0.0], [0.0, 10.034, 0.0], [2.007, 10.034, 1.419], [-2.007, 6.021, 1.419], [-2.007, 10.034, 1.419], [-6.021, 6.021, 1.419], [-6.021, 10.034, 1.419], [2.007, 6.021, 1.419], [-2.007, 4.014, 2.838], [-2.007, 8.028, 2.838], [-2.007, 12.041, 2.838], [-6.021, 8.028, 2.838], [2.007, 4.014, 2.838], [2.007, 8.028, 2.838], [0.0, 0.0, 4.257], [0.0, 4.014, 4.257], [0.0, 8.028, 4.257], [-4.014, 4.014, 4.257], [-4.014, 8.028, 4.257], [-4.014, 12.041, 4.257], [-0.009, 2.006, 5.686], [-0.024, 6.024, 5.728], [-0.018, 10.033, 5.672], [-4.009, 6.01, 5.705], [-3.962, 10.034, 5.689], [-4.017, 14.057, 5.717], [1.971, 10.049, 7.047], [-5.998, 10.044, 7.025], [1.992, 5.958, 7.108], [-6.008, 6.029, 7.11], [-1.961, 10.021, 7.136], [-2.032, 6.058, 7.15], [-5.938, 8.095, 8.48], [-1.985, 12.048, 8.535], [1.948, 8.021, 8.531], [-6.004, 11.962, 8.526], [-1.986, 3.987, 8.604], [-2.041, 8.051, 8.649], [-7.937, 7.987, 9.812], [-3.994, 12.031, 9.931], [-4.081, 4.392, 9.984], [-0.068, 7.603, 10.044], [0.111, 3.807, 10.054], [-4.071, 8.307, 10.084], [1.78, 9.957, 10.427], [-4.039, 14.087, 11.157], [-4.07, 6.312, 11.501], [0.168, 5.692, 11.547], [0.173, 1.67, 11.626], [-4.1, 10.358, 11.732], [0.176, 11.249, 12.161], [0.206, 8.757, 12.248], [2.444, 5.021, 12.927], [-6.333, 6.784, 12.945], [-0.98, 3.691, 12.983], [-3.039, 8.275, 13.021], [2.734, 8.385, 13.82], [-6.001, 9.938, 13.863], [-2.625, 11.488, 13.903], [-0.35, 6.763, 14.048], [-3.64, 5.14, 14.074], [-3.889, 13.81, 14.938], [0.876, 4.177, 14.973], [-4.746, 7.51, 15.012], [-1.506, 9.112, 15.058], [-2.357, 2.619, 15.069], [-7.064, 7.988, 15.499], [1.858, 6.354, 15.51], [-3.781, 9.607, 15.597], [-1.388, 4.75, 15.6], [-0.573, 11.181, 15.695], [-2.535, 7.068, 16.614], [-4.936, 11.872, 16.582], [0.694, 8.64, 16.665], [-1.73, 13.489, 16.594], [-0.131, 2.225, 16.624], [-5.337, 8.598, 17.653], [0.327, 5.394, 17.66], [-2.108, 10.198, 17.718], [-4.502, 15.01, 17.64], [-2.885, 3.786, 17.712], [-6.455, 10.907, 18.694], [-0.847, 7.684, 18.721], [-3.25, 12.514, 18.697], [2.377, 9.285, 18.724], [-4.059, 6.09, 18.708], [-0.687, 3.398, 19.306], [-3.123, 8.206, 19.302], [-5.513, 13.024, 19.294], [0.109, 9.808, 19.311], [-6.321, 6.606, 19.296], [-1.854, 5.704, 20.341], [-4.267, 10.518, 20.324], [1.348, 7.275, 20.342], [-1.045, 12.128, 20.344], [-7.461, 8.916, 20.319], [-4.634, 7.245, 21.406], [0.996, 4.017, 21.414], [-1.415, 8.835, 21.384], [-3.823, 13.651, 21.391], [-2.215, 2.417, 21.389]]}, "structure_relaxed_in_r2scan": {"lattice_angstrom": [[4.014, 8.028, 0.0], [-8.028, 8.028, 0.0], [-1.297, -0.95, 37.89]], "species": ["Si", "Si", "Si", "Si", "Si", "Si", "Si", "Si", "Si", "Si", "Sc", "Sc", "Sc", "Sc", "Sc", "Sc", "Sc", "Sc", "Sc", "Sc", "As", "As", "As", "As", "As", "Sc", "As", "Al", "Al", "Al", "Al", "Al", "Al", "As", "As", "As", "As", "As", "As", "Al", "Al", "Al", "Al", "Al", "Al", "As", "As", "As", "As", "As", "As", "Al", "Al", "Al", "Al", "Al", "Al", "As", "As", "As", "As", "As", "As", "Al", "Al", "Al", "Al", "Al", "Al", "As", "As", "As", "As", "As", "As", "Al", "Al", "Al", "Al", "Al", "Al", "As", "As", "As", "As", "As", "As", "Al", "Al", "Al", "Al", "Al", "Al", "As", "As", "As", "As", "As", "As", "Al", "Al", "Al", "Al", "Al", "Al", "As", "As", "As", "As", "As", "As", "Al", "Al", "Al", "Al", "Al", "Al", "Sc", "As", "As", "As", "As", "As", "As", "As", "Sc", "Sc", "Sc", "Sc", "Sc", "Sc", "Sc", "Sc", "Sc", "Si", "Si", "Si", "Si", "Si", "Si", "Si", "Si", "Si", "Si", "Sc", "Sc", "Sc", "Sc", "Sc", "Sc", "Sc", "Sc", "Sc", "Sc", "Si", "Si", "Si", "Si", "Si", "Si", "Si", "Si", "Si", "Si", "Sc", "Sc", "Sc", "Sc", "Sc", "Sc", "Sc", "Sc", "Sc", "Sc"], "cartesian_positions_angstrom": [[0.345, 0.824, -15.54], [-1.269, 12.076, -15.532], [-4.488, 10.471, -15.524], [-2.087, 5.702, -15.515], [1.133, 7.195, -15.452], [2.08, 9.338, -14.913], [1.265, 2.974, -14.909], [-4.351, 6.205, -14.864], [-3.519, 12.592, -14.882], [-1.124, 7.831, -14.864], [-3.069, 3.646, -14.068], [3.375, 6.897, -13.879], [-5.499, 8.51, -13.894], [-2.307, 10.112, -13.902], [-0.001, 5.2, -13.88], [-0.264, 2.038, -12.902], [-5.067, 11.634, -12.874], [-2.634, 6.921, -12.809], [-1.805, 13.235, -12.771], [0.586, 8.422, -12.781], [-0.552, 10.722, -11.957], [-7.142, 7.847, -11.921], [-3.937, 9.444, -11.709], [-0.203, 6.111, -11.311], [-4.14, 13.401, -11.187], [-2.242, 3.796, -11.094], [-4.016, 5.901, -10.874], [-1.166, 1.075, -10.52], [-6.325, 9.885, -10.392], [-2.142, 10.137, -10.156], [1.848, 5.829, -9.857], [-2.168, 14.041, -9.723], [-1.998, 6.192, -9.53], [-6.088, 11.796, -8.583], [2.087, 7.886, -8.534], [-6.042, 8.134, -8.545], [-1.981, 3.948, -8.45], [-2.093, 11.963, -8.466], [-1.965, 8.3, -8.446], [0.025, 3.969, -7.08], [-0.018, 12.044, -7.116], [-4.118, 11.998, -7.11], [-4.039, 8.086, -7.102], [0.061, 8.088, -7.1], [-7.988, 7.995, -7.068], [-0.01, 1.978, -5.647], [0.012, 6.035, -5.701], [0.02, 10.061, -5.657], [-4.02, 6.042, -5.702], [-4.031, 10.041, -5.639], [-4.013, 14.01, -5.67], [-2.007, 14.048, -4.257], [-6.021, 10.034, -4.257], [2.007, 6.021, -4.257], [-2.007, 2.007, -4.257], [-2.007, 6.021, -4.257], [-2.007, 10.034, -4.257], [-6.021, 8.028, -2.838], [2.007, 4.014, -2.838], [2.007, 8.028, -2.838], [-2.007, 4.014, -2.838], [-2.007, 8.028, -2.838], [-2.007, 12.041, -2.838], [-4.014, 4.014, -1.419], [-4.014, 8.028, -1.419], [-4.014, 12.041, -1.419], [0.0, 0.0, -1.419], [0.0, 4.014, -1.419], [0.0, 8.028, -1.419], [-4.014, 6.021, 0.0], [-4.014, 10.034, 0.0], [-4.014, 14.048, 0.0], [0.0, 2.007, 0.0], [0.0, 6.021, 0.0], [0.0, 10.034, 0.0], [2.007, 10.034, 1.419], [-2.007, 6.021, 1.419], [-2.007, 10.034, 1.419], [-6.021, 6.021, 1.419], [-6.021, 10.034, 1.419], [2.007, 6.021, 1.419], [-2.007, 4.014, 2.838], [-2.007, 8.028, 2.838], [-2.007, 12.041, 2.838], [-6.021, 8.028, 2.838], [2.007, 4.014, 2.838], [2.007, 8.028, 2.838], [0.0, 0.0, 4.257], [0.0, 4.014, 4.257], [0.0, 8.028, 4.257], [-4.014, 4.014, 4.257], [-4.014, 8.028, 4.257], [-4.014, 12.041, 4.257], [-0.011, 2.005, 5.672], [-0.012, 6.024, 5.707], [-0.021, 10.031, 5.655], [-4.008, 6.018, 5.684], [-3.975, 10.036, 5.682], [-4.014, 14.054, 5.705], [1.968, 10.054, 7.037], [-6.009, 10.045, 7.041], [1.998, 5.956, 7.113], [-6.002, 6.03, 7.111], [-1.967, 10.015, 7.128], [-2.024, 6.063, 7.126], [-5.911, 8.089, 8.477], [-1.995, 12.038, 8.516], [1.979, 8.028, 8.503], [-6.065, 11.97, 8.53], [-2.017, 4.008, 8.532], [-2.019, 8.041, 8.622], [-7.902, 8.005, 9.836], [-4.021, 12.011, 9.895], [-4.072, 4.365, 9.962], [-0.037, 7.627, 10.024], [0.04, 3.809, 10.079], [-4.037, 8.303, 10.086], [1.919, 9.955, 10.438], [-4.059, 14.059, 11.109], [-4.112, 6.299, 11.479], [0.154, 5.714, 11.54], [0.294, 1.552, 11.755], [-4.065, 10.352, 11.684], [0.24, 11.242, 12.112], [0.302, 8.748, 12.203], [2.408, 5.03, 12.921], [-6.378, 6.874, 12.905], [-0.942, 3.661, 12.925], [-3.082, 8.28, 13.004], [2.725, 8.362, 13.799], [-5.982, 9.931, 13.838], [-2.623, 11.469, 13.85], [-0.334, 6.774, 14.013], [-3.629, 5.113, 14.03], [-3.892, 13.809, 14.884], [0.867, 4.166, 14.941], [-4.754, 7.504, 14.964], [-1.496, 9.101, 15.002], [-2.371, 2.61, 15.009], [-7.069, 7.997, 15.487], [1.857, 6.337, 15.49], [-3.776, 9.612, 15.549], [-1.396, 4.754, 15.555], [-0.595, 11.197, 15.632], [-2.547, 7.084, 16.562], [-4.936, 11.882, 16.544], [0.684, 8.637, 16.63], [-1.744, 13.503, 16.56], [-0.15, 2.241, 16.591], [-5.328, 8.579, 17.607], [0.332, 5.362, 17.617], [-2.098, 10.181, 17.668], [-4.501, 14.981, 17.616], [-2.89, 3.759, 17.657], [-6.452, 10.889, 18.646], [-0.854, 7.664, 18.672], [-3.249, 12.5, 18.654], [2.374, 9.268, 18.678], [-4.057, 6.075, 18.654], [-0.694, 3.397, 19.269], [-3.131, 8.209, 19.266], [-5.519, 13.023, 19.269], [0.099, 9.809, 19.279], [-6.325, 6.611, 19.262], [-1.865, 5.711, 20.306], [-4.272, 10.525, 20.295], [1.332, 7.28, 20.304], [-1.058, 12.14, 20.31], [-7.472, 8.919, 20.284], [-4.621, 7.215, 21.356], [1.007, 3.987, 21.365], [-1.412, 8.8, 21.34], [-3.816, 13.628, 21.344], [-2.216, 2.388, 21.344]]}}], "notes_on_the_results": {"notes": ["in cells 1 and 2 the two interfaces together are rich in the semiconductor's anions, as the search could choose among a face's endings and add atoms; a real contact with fewer to draw on could have another barrier", "in 1 of its 2 cells the two crystals have mixed, so the interface isn't abrupt: the barrier there is that of the mixed layer found, and not of the contact's own crystal and face, and the interface energy includes the heat of that reaction, as far as this thin cell and short search let it go", "the search could add or remove atoms at the chemical potentials given, as if from a reservoir, and the interface energy includes what that gained; had the two crystals been their only source, with pure elements left over, the same cells would give 1.47 J/m², or less if those elements reacted in turn"]}, "run_times": ["structure search with the learned potential PET-MAD, 5 runs (112 to 180 atoms): 364 to 978 s each on 16 vCPUs (AMD EPYC, Intel Xeon).", "r²SCAN relaxation in our DFT code, 2 runs (174 to 175 atoms): 197 to 561 s each on 16 vCPUs (AMD EPYC).", "r²SCAN single point in our DFT code (175 atoms): 1,172 s on 16 vCPUs (AMD EPYC).", "r²SCAN single point in our DFT code (174 atoms): 259 s on 60 vCPUs (AMD EPYC)."]}